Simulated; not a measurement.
{"formula": "CaIn2P2", "space_group": "P6_3/mmc", "property": "band gap", "method": {"name": "HSE06, without phonons or spin–orbit coupling, but for the values that name the coupling", "program": "dft", "known_error": "In our tests on 150 semiconductors to which it gave 1 to 4 eV, HSE06 missed the measured gap by 0.3 eV on average, and was up to about 1 eV too narrow in ionic ones."}, "structure": {"cell": {"a": 4.049, "c": 17.479}, "sites": [["Ca", "2a", 0, 0, 0], ["In", "4f", "1/3", "2/3", 0.1701], ["P", "4f", "1/3", "2/3", 0.6027]], "relaxed_in": "r²SCAN", "starting_structure": "a measured one from the Crystallography Open Database"}, "values": {"band_gap_eV": 1.12, "gap_type": "indirect", "valence_top_at": "Γ", "conduction_bottom_at": "M", "least_direct_gap_eV": 1.25, "least_direct_gap_at": "Γ", "band_gap_with_spin_orbit_eV": 1.12}, "ground_state": {"method": "r²SCAN", "program": "dft", "energy_above_hull_meV_per_atom": 0, "band_gap_eV": 0.84, "magnetic_order": "none"}, "notes_on_the_results": {"notes": ["Spin–orbit coupling doesn't change the gap in r²SCAN on this structure, and so is taken not to change HSE06's."]}, "run_times": {"this_property": ["HSE06 single point with band energies (10 atoms, 98 k-points, bands at 3 k-points): 64 s on 16 vCPUs (AMD EPYC).", "r²SCAN+SOC single point with band energies (10 atoms, 98 k-points, with a search for the band edges): 66 s on 16 vCPUs (Intel Xeon).", "Together these used 35 vCPU-minutes.", "Of these, the runs added for a study of the band edges with spin–orbit coupling used 18 vCPU-minutes."]}}